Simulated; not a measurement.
{"formula": "Cu3Si", "space_group": "Fm-3m", "property": "plasma frequency and Fermi velocity", "method": {"name": "r²SCAN", "program": "The DFT code and BoltzTraP2 26.3.1", "known_error": "In our tests on 28 metals, its plasma frequencies missed the measured ones by 13% in the median and were mostly too high, most of all in the magnets Fe and FeSn, at 1.7 and 2.6 times the measured."}, "notes": ["BoltzTraP2 interpolated the bands from 145 irreducible k-points. The sums over the Fermi surface are at 300 K, without spin–orbit coupling. The plasma frequency is Drude's, unscreened. All electrons are taken to have one mean free path λ, which isn't calculated. Correlations that make electrons heavier are left out."], "caution": "The crystal's structure or ground state is in some doubt; see the notes after the results.", "structure": {"cell": {"a": 5.718}, "sites": [["Cu", "4a", 0, 0, 0], ["Cu", "8c", 0.25, 0.25, 0.25], ["Si", "4b", 0.5, 0.5, 0.5]], "relaxed_in": "r²SCAN", "starting_structure": "a calculated one from the Alexandria database"}, "values": {"plasma_frequency_eV": 7.89, "rms_fermi_velocity_1e5_m_per_s": 11.3, "resistivity_times_mean_free_path_1e-16_ohm_m2": 8.97}, "ground_state": {"method": "r²SCAN", "program": "dft", "energy_above_hull_meV_per_atom": 69, "magnetic_order": "none"}, "notes_on_the_results": {"notes": ["On their own k-mesh, these sums have 0.22 states per eV and atom at the Fermi level.", "The remaining notes are on the crystal's structure and ground state.", "Another structure of this formula, one built by analogy in space group Pmmn, lies 57 meV per atom below the crystal."]}, "run_times": {"this_property": ["r²SCAN single point with band energies, 3 runs (4 atoms, 1,024 k-points): from 6 s (bands at 72 k-points) to 11 s (bands at 320 k-points) on 4 vCPUs (AMD EPYC), summing to 24 s.", "BoltzTraP2, band interpolation and Boltzmann transport, 2 runs (4 atoms, 3 bands): 12 s (72 irreducible k-points) and 12 s (145 irreducible k-points) on 4 vCPUs (Intel Xeon).", "Together these used 3.2 vCPU-minutes."]}}